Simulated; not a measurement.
{"material": "amorphous SiO₂/largely crystalline HfO₂ with an oxide layer of 75% Sr and 25% V", "family": "dipole layers between amorphous silica and largely crystalline hafnia", "design": {"dopant": "V", "codopant": "Sr", "share": 75}, "added_cations_1e14_per_cm2": {"Sr": 5.44, "V": 1.81}, "method": "Learned potentials made this structure. NEP89 quenched the two films, and PET-MAD relaxed them, and then, with every mass set to 25 u, melted the middle of the stack at 5000 K, held it at 3200 K for 4.5 ps, cooled it to 1400 K in 9 ps and then to 100 K, and relaxed it. r²SCAN at 500 eV (PAW, Γ point, dipole correction) then relaxed it for up to 12 steps, towards 0.12 eV/Å. Atoms tagged 0 stayed where the potentials put them, and those tagged 2 moved as one body. The undoped stacks' and crystalline oxides' values were calculated beforehand in the DFT code, with the same PAW files. A threshold shift is the vacuum step of a blank, which is the same stack with a layer of HfO₂, less this stack's.", "check_against_measurements": "This method missed its check: for six elements, differences between mean shifts were 0.32 V off, where 0.25 was allowed and predicting no change gives 0.44. That supports a large change's direction, and not its size. The other quantities are unchecked. Measured with Sr alone, in other stacks: the most negative of five caps of unknown dose (Kirsch et al., Applied Physics Letters, 2008), whose shifts were 0.25 to 0.6 V in size (Sivasubramani et al., VLSI Symposium 2007). No measured shift was compared for V.", "limits": "There is no silicon channel, gate metal or fixed charge, and the layer was put at the interface by hand. The potentials have no explicit long-range electrostatics. PET-MAD's energies favour large dipoles more than r²SCAN's do, so it probably exaggerates differences between layers. The slab's free faces can set its gap. The melt's height is fixed by an assumed volume for each oxide, which the added thickness mostly repeats.", "note": "This is one small glass. Its step scatters from glass to glass by 0.6 to 1.2 V, depending on the layer, so only the mean of many is a prediction. A state's shares are as the DFT code divides it among the atoms, and another division would give other shares.", "zero_of_the_shifts": "The blank only adds HfO₂ to HfO₂, which should shift nothing, yet its vacuum step lies 0.26 ± 0.05 V from that of the stack with no layer, for an unknown cause. So the zero of these shifts is unsure by about that much, and those from the blank were mostly more negative than the measured ones.", "threshold_shift_of_all_cells_V": {"mean": -0.966, "standard_error": 0.083, "cells": 128, "mean_from_the_stack_with_no_layer": -0.702}, "r2SCAN": {"vacuum_step_hafnia_less_silica_eV": -0.407, "slab_gap_eV": 2.254, "highest_filled_state_shares": {"O": 0.94, "Si": 0.04, "Hf": 0.0, "Sr": 0.01, "V": 0.0}, "lowest_empty_state_shares": {"O": 0.26, "Si": 0.0, "Hf": 0.03, "Sr": 0.01, "V": 0.7}, "threshold_shift_V": -0.367, "largest_force_left_eV_per_angstrom": 0.571, "dopants": {"Sr": {"effective_coordination_number": 5.26, "oxygen_bond_angstrom": 2.537, "share_of_its_oxygens_on_Si": 0.46, "share_of_its_oxygens_on_Hf": 0.46}, "V": {"effective_coordination_number": 3.81, "oxygen_bond_angstrom": 1.741, "share_of_its_oxygens_on_Si": 0.22, "share_of_its_oxygens_on_Hf": 0.56}}, "Si_O_Si_bridges": 42, "oxygens_on_one_Si": 12, "O_O_bonds": 0}, "structure_from_the_learned_potentials": {"cell_angstrom": [10.5, 10.5, 29.0], "elements": "O O O O O O Si O O O O Si O Si O O O O O O Si Si O O O Si O O Si Si O O Si O O O Si Si O O O Si O Si O Si O O O O O Si Si Si O O Si Si O Si O Si O Si O O O Si O O O Si O O O Hf O O O Hf Hf Hf O O O Hf Hf O O O O O O O O O O O Hf O O Hf O Hf O Hf O O Hf Hf O O Hf O O Hf Hf Hf O O O O O Hf Hf Hf O O O O O O Hf O O O Hf Hf O O Hf Hf O O Sr O O O Sr O V Sr V Sr O Sr O O Sr O O O O", "tags": "1000110101101101010001000110101111010011010010111001100011011011001000101211222212112122121222211111122121122121211221122221211112122112111222121111111111111111111", "positions_angstrom": [[1.582, 5.846, 13.416], [0.661, 9.747, 8.092], [6.392, 0.08, 5.828], [7.056, 6.276, 7.717], [8.895, 1.102, 11.881], [6.582, 4.424, 9.561], [3.548, 4.322, 8.339], [0.25, 7.876, 12.46], [1.014, 5.761, 5.47], [0.772, 10.001, 10.836], [9.114, 6.497, 15.419], [2.032, 4.522, 5.768], [3.845, 6.608, 11.759], [7.153, 9.64, 9.772], [0.21, 8.219, 5.974], [8.783, 2.207, 9.43], [8.786, 9.761, 6.817], [3.47, 5.31, 9.61], [6.623, 9.384, 8.242], [3.448, 2.837, 8.987], [7.683, 5.137, 8.648], [3.352, 0.204, 13.407], [4.848, 4.446, 7.37], [6.923, 8.059, 5.892], [3.56, 4.6, 5.117], [10.27, 6.367, 9.506], [4.93, 4.136, 11.502], [0.083, 6.417, 7.881], [10.415, 9.441, 9.554], [8.781, 2.547, 7.842], [4.834, 10.449, 12.916], [2.524, 3.979, 11.82], [0.868, 9.35, 12.36], [9.385, 0.483, 17.465], [0.452, 0.403, 5.714], [0.398, 2.526, 12.667], [10.4, 6.648, 6.271], [6.131, 1.59, 6.395], [0.533, 5.738, 10.822], [9.545, 5.45, 13.006], [1.228, 3.154, 5.32], [1.955, 2.917, 12.923], [7.602, 1.926, 6.954], [0.953, 1.858, 6.281], [0.096, 7.893, 9.795], [5.069, 4.354, 5.763], [8.752, 5.858, 9.632], [6.845, 0.724, 10.245], [7.164, 2.975, 11.52], [2.431, 1.623, 6.89], [10.278, 2.245, 7.335], [9.904, 1.323, 13.129], [7.983, 1.792, 10.767], [3.51, 1.493, 8.082], [5.62, 2.829, 5.443], [5.017, 1.381, 7.548], [8.926, 5.2, 14.48], [6.52, 4.485, 11.215], [8.871, 6.285, 5.784], [3.604, 5.114, 11.271], [0.153, 10.39, 13.366], [7.275, 6.494, 6.126], [6.232, 8.741, 10.7], [0.406, 6.202, 12.448], [2.263, 4.556, 7.38], [8.531, 4.134, 7.71], [8.807, 9.696, 9.691], [10.399, 9.663, 6.647], [6.222, 5.468, 5.371], [3.064, 0.186, 8.891], [2.449, 9.425, 12.827], [7.186, 9.444, 6.707], [4.114, 9.291, 20.235], [4.028, 10.365, 23.871], [1.969, 0.037, 18.626], [9.242, 7.472, 19.739], [9.265, 2.719, 21.87], [7.525, 7.925, 23.826], [7.53, 10.368, 23.874], [5.776, 3.966, 23.454], [10.008, 3.658, 19.924], [7.527, 1.308, 22.349], [9.182, 1.554, 14.526], [7.958, 9.22, 19.768], [4.026, 2.672, 23.821], [9.246, 0.241, 19.433], [4.031, 6.553, 22.348], [9.278, 0.189, 22.06], [5.093, 6.019, 15.344], [4.025, 5.116, 23.879], [0.042, 9.23, 19.749], [2.271, 2.712, 21.868], [0.531, 5.112, 23.883], [9.273, 7.966, 21.868], [5.78, 0.19, 22.056], [7.726, 1.485, 20.237], [7.384, 4.657, 14.419], [0.977, 5.638, 17.366], [2.258, 1.911, 19.003], [7.145, 6.791, 20.106], [0.658, 6.659, 20.292], [5.78, 9.218, 23.446], [5.773, 2.716, 21.866], [9.477, 5.561, 17.242], [7.526, 5.117, 23.883], [2.273, 5.813, 18.977], [5.839, 3.636, 18.974], [0.521, 2.67, 23.824], [9.275, 3.967, 23.458], [5.931, 8.763, 19.706], [5.779, 5.437, 22.064], [7.09, 2.436, 16.372], [7.528, 6.556, 22.354], [3.883, 1.63, 20.203], [5.88, 8.584, 15.427], [2.281, 9.215, 23.446], [0.531, 6.55, 22.351], [5.796, 1.836, 19.627], [5.973, 0.085, 18.644], [2.287, 7.962, 21.861], [7.52, 2.674, 23.826], [4.035, 7.923, 23.819], [9.279, 5.44, 22.071], [2.2, 9.0, 19.957], [4.027, 1.304, 22.346], [9.034, 2.222, 16.387], [3.913, 5.347, 17.832], [9.462, 7.53, 17.799], [0.316, 1.581, 20.111], [0.536, 7.921, 23.818], [7.089, 5.351, 17.358], [2.279, 5.434, 22.061], [9.278, 9.219, 23.451], [1.443, 3.902, 19.511], [9.596, 4.095, 15.578], [0.529, 10.362, 23.877], [5.61, 5.609, 18.993], [6.221, 4.314, 15.952], [9.196, 5.377, 19.329], [2.276, 0.186, 22.057], [0.526, 1.302, 22.351], [2.277, 3.966, 23.454], [2.271, 7.772, 18.49], [5.78, 7.965, 21.861], [5.729, 0.356, 16.232], [2.794, 1.519, 12.564], [3.245, 0.615, 15.023], [6.948, 5.801, 11.894], [3.725, 8.624, 10.176], [5.507, 7.632, 18.056], [4.943, 7.49, 16.287], [0.736, 8.926, 16.953], [3.118, 2.191, 16.035], [4.708, 1.72, 11.058], [3.373, 7.931, 16.048], [2.558, 5.413, 15.453], [4.052, 6.236, 20.219], [3.922, 1.628, 17.476], [5.866, 7.568, 12.918], [1.735, 2.547, 16.993], [4.396, 3.328, 15.69], [2.203, 3.123, 14.489], [9.492, 3.214, 18.107]]}, "structure_after_r2SCAN": {"cell_angstrom": [10.5, 10.5, 29.0], "elements": "O O O O O O Si O O O O Si O Si O O O O O O Si Si O O O Si O O Si Si O O Si O O O Si Si O O O Si O Si O Si O O O O O Si Si Si O O Si Si O Si O Si O Si O O O Si O O O Si O O O Hf O O O Hf Hf Hf O O O Hf Hf O O O O O O O O O O O Hf O O Hf O Hf O Hf O O Hf Hf O O Hf O O Hf Hf Hf O O O O O Hf Hf Hf O O O O O O Hf O O O Hf Hf O O Hf Hf O O Sr O O O Sr O V Sr V Sr O Sr O O Sr O O O O", "tags": "1000110101101101010001000110101111010011010010111001100011011011001000101211222212112122121222211111122121122121211221122221211112122112111222121111111111111111111", "positions_angstrom": [[1.704, 6.215, 13.131], [0.661, 9.747, 8.092], [6.392, 0.08, 5.828], [7.056, 6.276, 7.717], [8.762, 1.183, 11.838], [6.518, 4.507, 9.548], [3.548, 4.322, 8.339], [0.144, 8.163, 12.405], [1.014, 5.761, 5.47], [0.721, 10.039, 10.734], [8.886, 7.055, 14.798], [2.032, 4.522, 5.768], [3.937, 6.801, 11.559], [7.162, 9.857, 9.726], [0.21, 8.219, 5.974], [8.759, 2.36, 9.448], [8.786, 9.761, 6.817], [3.502, 5.403, 9.518], [6.623, 9.384, 8.242], [3.448, 2.837, 8.987], [7.683, 5.137, 8.648], [3.189, 0.523, 13.442], [4.848, 4.446, 7.37], [6.923, 8.059, 5.892], [3.56, 4.6, 5.117], [10.14, 6.526, 9.443], [4.861, 4.275, 11.489], [0.083, 6.417, 7.881], [10.276, 9.564, 9.502], [8.781, 2.547, 7.842], [4.744, 10.945, 13.136], [2.422, 4.186, 11.64], [0.834, 9.602, 12.316], [9.669, 1.374, 17.038], [0.452, 0.403, 5.714], [0.274, 2.761, 12.475], [10.4, 6.648, 6.271], [6.131, 1.59, 6.395], [0.686, 6.223, 10.629], [9.628, 5.66, 12.682], [1.228, 3.154, 5.32], [1.838, 3.148, 12.761], [7.602, 1.926, 6.954], [0.953, 1.858, 6.281], [-0.705, 8.06, 9.606], [5.069, 4.354, 5.763], [8.789, 5.709, 9.669], [6.719, 0.917, 10.13], [7.075, 3.066, 11.521], [2.431, 1.623, 6.89], [10.278, 2.245, 7.335], [9.796, 1.581, 13.018], [7.891, 1.917, 10.721], [3.51, 1.493, 8.082], [5.62, 2.829, 5.443], [5.017, 1.381, 7.548], [8.92, 5.575, 14.138], [6.461, 4.574, 11.204], [8.871, 6.285, 5.784], [3.574, 5.291, 11.194], [0.091, 10.672, 13.3], [7.275, 6.494, 6.126], [6.322, 8.934, 10.703], [0.452, 6.535, 12.268], [2.263, 4.556, 7.38], [8.531, 4.134, 7.71], [8.767, 10.19, 9.575], [10.399, 9.663, 6.647], [6.222, 5.468, 5.371], [3.064, 0.186, 8.891], [2.38, 9.695, 12.857], [7.186, 9.444, 6.707], [4.35, 10.276, 19.688], [4.194, 11.345, 23.318], [2.18, 1.187, 18.272], [9.442, 8.482, 19.159], [9.43, 3.698, 21.317], [7.69, 8.904, 23.273], [7.696, 11.347, 23.321], [5.941, 4.946, 22.901], [10.073, 4.704, 19.472], [7.693, 2.287, 21.796], [9.031, 1.977, 14.357], [8.177, 10.148, 19.297], [4.192, 3.652, 23.268], [9.424, 1.206, 18.995], [4.196, 7.532, 21.795], [9.443, 1.168, 21.507], [5.162, 6.465, 14.919], [4.191, 6.095, 23.326], [0.244, 10.203, 19.231], [2.436, 3.692, 21.316], [0.696, 6.092, 23.331], [9.438, 8.946, 21.315], [5.945, 1.169, 21.504], [7.759, 2.392, 19.596], [7.508, 4.753, 14.377], [1.063, 6.572, 16.882], [2.389, 3.026, 18.925], [7.333, 7.704, 19.603], [0.811, 7.635, 19.74], [5.946, 10.197, 22.893], [5.939, 3.695, 21.313], [9.52, 6.572, 16.694], [7.691, 6.096, 23.33], [2.341, 6.869, 18.432], [5.69, 4.536, 18.032], [0.686, 3.65, 23.271], [9.44, 4.946, 22.905], [6.141, 9.633, 19.161], [5.945, 6.416, 21.511], [7.082, 2.983, 16.485], [7.693, 7.535, 21.801], [4.232, 2.615, 19.592], [5.965, 8.941, 15.102], [2.447, 10.194, 22.894], [0.697, 7.529, 21.798], [5.995, 2.572, 18.518], [6.295, 0.688, 17.916], [2.452, 8.941, 21.309], [7.686, 3.653, 23.274], [4.2, 8.902, 23.266], [9.444, 6.419, 21.519], [2.434, 10.074, 19.438], [4.193, 2.283, 21.793], [9.027, 3.03, 16.093], [4.081, 6.444, 17.251], [9.62, 8.512, 17.18], [0.463, 2.573, 19.702], [0.702, 8.9, 23.265], [7.263, 6.211, 16.935], [2.445, 6.414, 21.508], [9.444, 10.198, 22.899], [1.502, 4.974, 19.111], [9.866, 4.774, 15.278], [0.694, 11.341, 23.324], [5.767, 6.525, 18.608], [6.184, 4.899, 15.92], [9.329, 6.382, 18.76], [2.441, 1.166, 21.505], [0.692, 2.282, 21.798], [2.442, 4.945, 22.901], [2.431, 8.821, 17.98], [5.946, 8.944, 21.309], [6.122, 0.78, 15.428], [2.63, 1.724, 12.43], [2.863, 0.97, 14.984], [6.953, 5.857, 11.898], [4.032, 8.5, 9.756], [5.631, 8.382, 17.658], [4.881, 7.93, 15.929], [1.034, 10.077, 16.398], [3.357, 2.717, 15.758], [4.631, 1.839, 11.088], [3.398, 8.456, 15.48], [2.601, 5.76, 15.16], [4.156, 7.125, 19.701], [4.482, 2.018, 16.801], [5.992, 7.725, 12.864], [2.433, 3.621, 16.928], [4.494, 3.82, 15.116], [2.105, 3.448, 14.301], [9.531, 3.985, 17.791]]}, "run_times": ["melt and quench of 2 cells with the learned potential PET-MAD, 64 runs (163 atoms): 2,560 to 5,248 s each on 4 vCPUs (AMD EPYC, Intel Xeon).", "r²SCAN relaxation, 128 runs (163 atoms): 107 to 1,574 s each on 16 vCPUs (AMD EPYC, Intel Xeon).", "HSE06 single point, 4 runs (163 atoms): 439 to 1,027 s each on 16 vCPUs (AMD EPYC, Intel Xeon)."]}